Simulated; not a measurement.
{"formula": "YbB4O7", "space_group": "Pmn2_1", "property": "Bader charges", "method": {"name": "r²SCAN, with Bader's analysis of the density", "program": "our DFT code", "known_error": "In our tests on over 100 crystals, our DFT code's and VASP's mean charges of an element differed by 0.01 e in the median, and by about 0.3 e at most, in perchlorates, where our DFT code's match a calculation with all the electrons."}, "notes": ["A Bader charge is not an oxidation state: in a salt it's usually smaller, and in an alloy it also counts how the atoms share the space.", "Our own script averages the atoms' charges, and gives any maximum of the density on a bond between two like atoms of a non-metal or metalloid to those atoms.", "The values leave out spin–orbit coupling.", "The remaining notes are on the crystal's structure and ground state.", "r²SCAN binds trivalent Yb too weakly, by about 0.6 eV for each Yb atom beyond its usual error, and divalent YbCl₂ by 0.4, in our tests against measurement.", "r²SCAN puts ytterbium's filled 4f states too high, so the real gap may be much wider than r²SCAN's.", "With spin–orbit coupling a gap in r²SCAN is usually too narrow, so it needn't be nearer the real one than the gap without."], "structure": {"cell": {"a": 10.601, "b": 4.377, "c": 4.199}, "sites": [["Yb", "2a", 0, 0.2024, 0], ["B", "4b", 0.1207, 0.6734, 0.4838], ["B", "4b", 0.2492, 0.822, 0.0067], ["O", "2a", 0, 0.782, 0.5935], ["O", "4b", 0.1339, 0.723, 0.1438], ["O", "4b", 0.1384, 0.353, 0.56], ["O", "4b", 0.2248, 0.8636, 0.6478]], "relaxed_in": "r²SCAN", "starting_structure": "a calculated one from the Alexandria database"}, "values": {"mean_charges_e": {"Yb": 1.68, "B": 2.44, "O": -1.63}, "mean_basin_volumes_Å3": {"Yb": 14.7, "B": 1.1, "O": 11.2}}, "ground_state": {"method": "r²SCAN", "program": "our DFT code", "energy_above_hull_meV_per_atom": 0, "magnetic_order": "none"}, "run_times": {"this_property": ["Our DFT code, r²SCAN single point with Bader charges (24 atoms, 196 k-points): 2.3 min on 4 vCPUs (Intel Xeon)."]}}